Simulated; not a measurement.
{"formula": "C10H11AuIN3", "space_group": "P-1", "property": "Mössbauer parameters", "of": {"nucleus": "197Au"}, "method": {"name": "r²SCAN+rVV10", "program": "dft", "known_error": "Those of linear gold(I) were 11 to 38% too small, and those of square-planar gold(III) up to 1.9 mm/s off, most of all where the measured one is near zero."}, "notes": ["Spin–orbit coupling is left out, which can move the gradients at and beside Au and I. In our tests it moved some heavy elements' by next to nothing, and Bi's in Bi₂Se₃ by over half.", "The line was fitted to shifts from −1.47 to +2.45 mm/s, so one outside that range may be further off.", "The remaining notes are on the crystal's structure and ground state.", "In our tests on compounds of Rh, Ir, Pd, Pt or Au with oxygen or a halogen, the gap in r²SCAN+rVV10 was typically 30 to 50% narrower than HSE06's, which may itself be too wide.", "With spin–orbit coupling a gap in r²SCAN+rVV10 is usually too narrow, so it needn't be nearer the real one than the gap without."], "values": {"sites": {"Au1": {"isomer_shift_mm_per_s": null, "quadrupole_splitting_mm_per_s": -9.51, "Vzz_1e21_V_per_m2": -88.8, "asymmetry": 0.24, "Vzz_axis": "towards a neighbouring C"}, "Au2": {"isomer_shift_mm_per_s": null, "quadrupole_splitting_mm_per_s": -3.87, "Vzz_1e21_V_per_m2": -35.4, "asymmetry": 0.41, "Vzz_axis": "towards a neighbouring I"}}}, "structure": {"cell": {"a": 6.399, "b": 8.626, "c": 11.606, "alpha": 68.6, "beta": 86.08, "gamma": 73.08}, "sites": [["Au", "1a", 0, 0, 0], ["Au", "1d", 0.5, 0, 0], ["C", "2i", 0.0368, 0.28, 0.514], ["C", "2i", 0.0922, 0.1452, 0.361], ["C", "2i", 0.1024, 0.5811, 0.2149], ["C", "2i", 0.1231, 0.7595, 0.993], ["C", "2i", 0.1313, 0.7918, 0.6703], ["C", "2i", 0.1751, 0.1796, 0.4536], ["C", "2i", 0.1857, 0.6563, 0.5172], ["C", "2i", 0.2214, 0.8307, 0.7697], ["C", "2i", 0.2695, 0.6937, 0.6082], ["C", "2i", 0.2671, 0.5345, 0.9355], ["N", "2i", 0.1518, 0.6071, 0.0871], ["N", "2i", 0.1983, 0.7115, 0.8949], ["N", "2i", 0.2403, 0.466, 0.0538], ["H", "2i", -0.0221, 0.513, 0.2432], ["H", "2i", 0.0442, 0.7082, 0.2228], ["H", "2i", 0.1038, 0.3073, 0.5854], ["H", "2i", 0.1354, 0.961, 0.7678], ["H", "2i", 0.2, 0.0675, 0.3135], ["H", "2i", 0.2505, 0.505, 0.2728], ["H", "2i", 0.2943, 0.5785, 0.4702], ["H", "2i", 0.3484, 0.1283, 0.4794], ["H", "2i", 0.3362, 0.4602, 0.8773], ["H", "2i", 0.395, 0.8221, 0.7587], ["H", "2i", 0.4437, 0.6463, 0.6311], ["I", "2i", 0.4923, 0.1858, 0.7682]], "relaxed_in": "r²SCAN+rVV10", "starting_structure": "a measured one from the Crystallography Open Database"}, "ground_state": {"method": "r²SCAN+rVV10", "program": "dft", "energy_above_hull_meV_per_atom": 226, "magnetic_order": "none"}, "notes_on_the_results": {"notes": ["The parameters are for atoms at rest. Velocities are for the γ ray of 77.3 keV. The splitting has the sign of eQVzz, for the ground level's tabulated quadrupole moment Q of +547 mb (Stone, IAEA, INDC(NDS)-0833, 2021). A site's number counts its element's sites in the structure's order.", "At Au1 the isomer shift comes out as +4.72 mm/s.", "At Au2 the isomer shift comes out as +0.58 mm/s.", "By Löwdin's projections in the DFT code, Au1's d orbitals hold 9.53 electrons, and dxy + dx²−y² − (dxz + dyz)/2 − dz² is +0.36, with z along the axis of Vzz; Au2's d orbitals hold 9.79 electrons, and dxy + dx²−y² − (dxz + dyz)/2 − dz² is +0.17, with z along the axis of Vzz. These counts move charge from anions to cations, so they compare only between sites with like neighbours, and to about 0.03 electron. A positive imbalance makes Vzz more positive, but uneven p orbitals, which aren't counted, often outweigh it.", "The isomer shift is against a source in Pt, from the density at the nucleus by a straight line that is fitted to the measured shifts of 12 sites. It misses those by nearly a fifth of their range, so the shift isn't given as a value.", "The remaining notes are on the crystal's structure and ground state.", "Its volume ends 6% smaller than in the measured structure from which it began. The calculation leaves out thermal and zero-point expansion."]}, "run_times": {"this_property": ["r²SCAN+rVV10 single point with electric field gradients (52 atoms, 72 k-points): 63 s on 4 vCPUs (Intel Xeon).", "r²SCAN+rVV10 single point (52 atoms, 72 k-points): 38 s on 16 vCPUs (AMD EPYC).", "Together these used 14 vCPU-minutes."]}}